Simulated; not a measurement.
{"formula": "Co2MnSi", "space_group": "Fm-3m", "property": "relaxed structure and ground state", "method": {"name": "LAK", "program": "VASP 6.6.1", "in_general": "The crystal is relaxed with density functional theory in VASP, a plane-wave PAW code, using LAK, a meta-GGA functional, with spin. DFT starts from a learned potential's guess (PET-MAD or PET-OMat) where that lies near the starting structure, and from the starting structure too where the guess goes far. A few collinear magnetic orders are tried wherever a moment survives, and the relaxation keeps the starting symmetry unless such an order lowers it. All this is at 0 K, for perfectly ordered crystals, without zero-point energy, spin–orbit coupling, a Hubbard U or long-range dispersion forces. VASP gives the energies, forces and stresses, and our own optimiser moves the atoms and the cell, with the stress corrected for the finite cutoff."}, "values": {"volume_Å3_per_atom": 11.32, "density_g_per_cm3": 7.37, "formation_energy_eV_per_atom": -0.316, "band_gap_eV": 0.0, "magnetic_order": "ferromagnetic", "net_spin_moment_μB_per_formula_unit": 5.01, "largest_atomic_spin_moment_μB": 3.2}, "structure": {"cell": {"a": 5.658}, "sites": [["Co", "8c", 0.25, 0.25, 0.25], ["Mn", "4a", 0, 0, 0], ["Si", "4b", 0.5, 0.5, 0.5]], "relaxed_in": "LAK", "starting_structure": "a calculated one from the Materials Project", "before_relaxation": {"space_group": "Fm-3m", "cell": {"a": 5.585}, "sites": [["Co", "8c", 0.25, 0.25, 0.25], ["Mn", "4a", 0, 0, 0], ["Si", "4b", 0.5, 0.5, 0.5]]}}, "notes_on_the_results": {"notes": ["Relaxed Co₂MnSi: space group Fm-3m, 4 atoms in the primitive cell, 11.32 Å³ per atom, 7.37 g/cm³", "Neighbours: Co has 4 Mn at 2.45 Å, 4 Si at 2.45 Å and 6 Co at 2.83 Å. Mn has 8 Co at 2.45 Å and 6 Si at 2.83 Å. Si has 8 Co at 2.45 Å and 6 Mn at 2.83 Å.", "Formation energy: −0.316 eV per atom, from ferromagnetic fcc Co (space group Fm-3m; LAK puts this form 66 meV per atom lower than hcp Co), antiferromagnetic δ-Mn (space group Im-3m, not its usual form) and Si (space group Fd-3m).", "Magnetism: ferromagnetic, with a net moment of 5.01 μB per formula unit (μ₀M = 1.290 T). The moments within atomic spheres, whose radii are about 0.4 of each atom's shortest bond and so grow with it, are Co 1.14, Mn 3.20, Si −0.07 μB.", "This is the lowest state found from eight collinear starts. On the structure relaxed from parallel spins, rougher runs with fewer k-points give the states these energies in meV per Co or Mn atom, by the share of pairs that are opposed: parallel, 0; 1/4 of Co–Mn at 2.45 Å and 1/3 of Co–Co at 2.83 Å (1.4 μB on Co), +123; 1/4 of Co–Mn at 2.45 Å and half of Co–Co at 2.83 Å (1.4 μB on Co), +150. With each relaxed and with the full k-points, the best other state of short period lies 135 meV per Co or Mn atom higher. An order that turns over less often, as with two layers up and two down, or unevenly, as with one spin in four, lies closer to parallel spins, at +107 meV per Co or Mn atom with the full k-points, but isn't counted as the best other state. The list leaves out further states, from +219 up.", "Band gap (LAK): none, so it is a metal. The density of states at the Fermi level, averaged over about 0.1 eV, is 0.28 per eV per atom. Its spin polarisation is 83%, in favour of the majority spin. It is on the verge of being a half-metal, and isn't counted as one: the minority spin has a gap of 1.86 eV, with the Fermi level within 0.05 eV of its lower edge."]}, "run_times": {"this_calculation": ["VASP, LAK single point, 8 runs (spin-polarised, light settings): from 53 s (4 atoms, 5×5×5 k-mesh) to 8.6 min (8 atoms, 256 k-points) on 4 vCPUs (AMD EPYC), summing to 27 min.", "VASP, LAK single point, 3 runs (spin-polarised): from 5.6 min (8 atoms, 500 k-points) to 30 min (16 atoms, 240 k-points) on 16 vCPUs, summing to 47 min.", "The learned potential PET-OMat, finite-difference Hessian to precondition DFT's relaxation, 8 runs: from 9 s (4 atoms) to 11 s (16 atoms) on 4 vCPUs (AMD EPYC), summing to 82 s.", "VASP, LAK relaxation (4 atoms, 432 k-points, spin-polarised, 3 steps): 4.8 min on 4 vCPUs (AMD EPYC).", "VASP, LAK relaxation, 6 runs (spin-polarised): from 4.9 min (4 atoms, 13×13×13 k-mesh, 3 steps) to 31 min (16 atoms, 108 k-points, 6 steps) on 16 vCPUs, summing to 93 min.", "VASP, LAK relaxation (16 atoms, 240 k-points, spin-polarised, 4 steps): 28 min on 32 vCPUs (AMD EPYC).", "VASP, LAK single point with band energies (4 atoms, 13×13×13 k-mesh, bands at 107 k-points, spin-polarised): 4.8 min on 16 vCPUs (AMD EPYC).", "Together these used 56 vCPU-hours."]}}